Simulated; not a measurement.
{"formula": "Mg6Rh5Ir", "space_group": "Immm", "property": "electric field gradients and quadrupole couplings", "method": {"name": "r²SCAN", "program": "dft", "known_error": "These runs use's own PAW data, which differ from the ground state's."}, "notes": ["The gradients are for atoms at rest. Vzz is the tensor's principal value of largest size. A coupling is the size of eQVzz/h, for the isotope's tabulated quadrupole moment Q (Stone, IAEA, INDC(NDS)-0833, 2021). A site's number counts its element's sites in the structure's order.", "Spin–orbit coupling is left out, which can move the gradients at and beside Ir. In our tests it moved some heavy elements' by next to nothing, and Bi's in Bi₂Se₃ by over half."], "caution": "Some of these results are doubtful; see the notes after them.", "structure": {"cell": {"a": 4.371, "b": 6.178, "c": 13.113}, "sites": [["Mg", "4g", 0, 0.2492, 0], ["Mg", "8l", 0, 0.2504, 0.3331], ["Rh", "2b", 0, 0.5, 0.5], ["Rh", "4i", 0, 0, 0.1672], ["Rh", "4j", 0.5, 0, 0.334], ["Ir", "2c", 0.5, 0.5, 0]], "relaxed_in": "r²SCAN", "starting_structure": "a calculated one from the Alexandria database"}, "values": {"sites": {"Mg1": {"Vzz_1e21_V_per_m2": -0.29, "asymmetry": 0.87, "isotope": "25Mg", "quadrupole_coupling_size_MHz": 1.42, "highest_NQR_line_MHz": 0.383}, "Mg2": {"Vzz_1e21_V_per_m2": -0.26, "asymmetry": 0.13, "isotope": "25Mg", "quadrupole_coupling_size_MHz": 1.26, "highest_NQR_line_MHz": 0.377}, "Rh1": {"Vzz_1e21_V_per_m2": -0.76, "asymmetry": 0.19}, "Rh2": {"Vzz_1e21_V_per_m2": 0.13, "asymmetry": 0.39}, "Rh3": {"Vzz_1e21_V_per_m2": 0.35, "asymmetry": 0.08}, "Ir": {"Vzz_1e21_V_per_m2": -0.88, "asymmetry": 0.38, "Vzz_axis": "along b", "isotope": "191Ir", "quadrupole_coupling_size_MHz": 17.4, "highest_NQR_line_MHz": 8.91}}}, "ground_state": {"method": "r²SCAN", "program": "dft", "energy_above_hull_meV_per_atom": 16, "magnetic_order": "none"}, "notes_on_the_results": {"notes": ["At Ir, a coarser mesh of k-points changes the gradient by 21%.", "By Löwdin's projections in the DFT code, Ir's d orbitals hold 8.62 electrons, and dxy + dx²−y² − (dxz + dyz)/2 − dz² is 0.00, with z along the axis of Vzz. These counts move charge from anions to cations, so they compare only between sites with like neighbours, and to about 0.03 electron. A positive imbalance makes Vzz more positive, but uneven p orbitals, which aren't counted, often outweigh it.", "The gradient at Ir is less sure than the known error says.", "At Mg1, Mg2, Rh1, Rh2 and Rh3, a coarser mesh of k-points may change the gradient by up to a quarter, or by 0.04 × 10²¹ V/m² where it is small.", "Where the asymmetry is near 1, Vzz's sign and axis say little."]}, "run_times": {"this_property": ["r²SCAN single point with electric field gradients (12 atoms, 1,125 k-points): 41 s on 4 vCPUs (Intel Xeon).", "r²SCAN single point with electric field gradients on a coarser k-mesh as a check (12 atoms, 480 k-points): 60 s on 4 vCPUs (Intel Xeon).", "r²SCAN single point (12 atoms, 480 k-points): 41 s on 4 vCPUs (AMD EPYC).", "Together these used 9.5 vCPU-minutes."]}}